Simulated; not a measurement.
{"formula": "Tl4SnS4", "space_group": "P2_1/c", "property": "Bader charges", "method": {"name": "r²SCAN+rVV10, with Bader's analysis of the density", "program": "our DFT code", "known_error": "In our tests on over 100 crystals, our DFT code's and VASP's mean charges of an element differed by 0.01 e in the median, and by about 0.3 e at most, in perchlorates, where our DFT code's match a calculation with all the electrons."}, "notes": ["A Bader charge is not an oxidation state: in a salt it's usually smaller, and in an alloy it also counts how the atoms share the space.", "Our own script averages the atoms' charges, and gives any maximum of the density on a bond between two like atoms of a non-metal or metalloid to those atoms.", "The values leave out spin–orbit coupling.", "The remaining notes are on the crystal's structure and ground state.", "The gap in r²SCAN+rVV10 is typically 20 to 30% too narrow, by our tests.", "With spin–orbit coupling a gap in r²SCAN+rVV10 is usually too narrow, so it needn't be nearer the real one than the gap without."], "caution": "The crystal's structure or ground state is in some doubt; see the notes after the results.", "structure": {"cell": {"a": 8.313, "b": 8.215, "c": 15.312, "beta": 103.65}, "sites": [["Tl", "4e", 0.0269, 0.0184, 0.1227], ["Tl", "4e", 0.1996, 0.101, 0.6344], ["Tl", "4e", 0.3903, 0.6731, 0.6129], ["Tl", "4e", 0.3964, 0.7032, 0.3609], ["Sn", "4e", 0.2084, 0.1157, 0.3793], ["S", "4e", 0.0559, 0.6869, 0.2171], ["S", "4e", 0.1762, 0.6196, 0.9674], ["S", "4e", 0.3025, 0.1481, 0.9687], ["S", "4e", 0.405, 0.0545, 0.2913]], "relaxed_in": "r²SCAN+rVV10", "starting_structure": "a measured one from the Crystallography Open Database"}, "values": {"mean_charges_e": {"Tl": 0.58, "Sn": 1.56, "S": -0.97}, "mean_basin_volumes_Å3": {"Tl": 29.2, "Sn": 18.1, "S": 29.8}}, "ground_state": {"method": "r²SCAN+rVV10", "program": "our DFT code", "energy_above_hull_meV_per_atom": 0, "magnetic_order": "none"}, "notes_on_the_results": {"notes": ["The remaining notes are on the crystal's structure and ground state.", "The ground state's band edges weren't searched for again with spin–orbit coupling, so its gap with that may be too wide."]}, "run_times": {"this_property": ["Our DFT code, r²SCAN+rVV10 single point with Bader charges (36 atoms, 48 k-points): 44 s on 16 vCPUs (AMD EPYC)."]}}